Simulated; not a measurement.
{"formula": "ScFe3Ge2", "space_group": "P6/mmm", "property": "relaxed structure and formation energy", "method": {"name": "r²SCAN", "program": "dft", "known_error": "On magnetic metals in our tests, it missed measured formation enthalpies by 0.08 eV per atom and volumes by 2% on average. Its competing phases and elements may have used any of our builds. Put on one zero, their energies agreed within 0.13 meV per atom in nine of ten, but about one magnetic run in fifty ended in another state."}, "notes": ["A learned potential took the relaxation's first steps, and DFT finished it. No distortion of lower symmetry was looked for, except any that an order of spins or orbitals brings, so the crystal may be unstable against one.", "The hull is built from a list of measured and predicted phases of these elements, in the same method. Most of those were relaxed by a learned potential and then loosely by DFT, which in a few left the potential's cell as it was.", "In our tests the cohesive energies of 22 transition metals missed by 0.4 eV per atom on average, and a compound carries its elements' errors in proportion.", "The states at the Fermi level are averaged over about 0.1 eV.", "The formation energy is relative to hcp Sc (ferromagnetic in r²SCAN, unlike the real metal; the moments lower that metal by about 40 meV per Sc atom), ferromagnetic bcc Fe and diamond Ge.", "r²SCAN puts the magnetic metals Cr, Fe and Co too low in energy beside many of their compounds, so one that has been made can seem unstable, most of all where that element is among its competing phases. In our tests, the formation energies of CoSb, Co₂P, Zr₂Co, HfCo₂, FeGe, FeSi and Cr₃Si lay about 0.1 to 0.2 eV per atom above measured ones, but those of Pt's alloys with Cr or Fe (CrPt₃, FePt, FePt₃ and Fe₃Pt) lay about as far below.", "r²SCAN can give a metal moments that are too large, or that the real one lacks, and can choose the wrong order."], "values": {"formation_energy_eV_per_atom": -0.269, "energy_above_hull_meV_per_atom": 80, "cohesive_energy_eV_per_atom": 4.57, "band_gap_eV": 0.0, "states_at_fermi_level_per_eV_per_atom": 0.21, "unenhanced_sommerfeld_coefficient_mJ_per_K2_per_mol_of_atoms": 0.49, "density_g_per_cm3": 6.81, "volume_Å3_per_atom": 14.53, "magnetic_order": "antiferromagnetic", "kind_of_order_is_decided_in_this_method": true, "net_moment_μB_per_formula_unit": 0.0, "dimensions_of_bonding": 3, "is_polar": false, "nearest_neighbours_Å": {"Fe–Ge": 2.45, "Sc–Ge": 2.93}, "neighbours": {"Sc": "6 Ge at 2.93 Å and 12 Fe at 3.20 Å", "Fe": "4 Ge at 2.45 Å, 4 Fe at 2.53 Å and 4 Sc at 3.20 Å [icosahedron]", "Ge": "6 Fe at 2.45 Å, 3 Sc at 2.93 Å and 3 Ge at 2.93 Å"}, "shortest_distances_of_other_pairs_Å": {"Sc–Sc": 3.92}, "lowest_mixture_of_other_formulas": [{"formula": "Fe3Ge", "space_group": "Pm-3m", "share_of_atoms": 0.667, "formation_energy_eV_per_atom": -0.075, "structure_is_from": "the Materials Project"}, {"formula": "ScGe", "space_group": "Cmcm", "share_of_atoms": 0.333, "formation_energy_eV_per_atom": -0.895, "structure_is_from": "the Materials Project"}], "energy_above_that_mixture_meV_per_atom": 80}, "structure": {"cell": {"a": 5.067, "c": 3.922}, "sites": [["Sc", "1a", 0, 0, 0], ["Fe", "3g", 0.5, 0, 0.5], ["Ge", "2c", "1/3", "2/3", 0]], "relaxed_in": "r²SCAN", "before_relaxation": {"source": "a calculated one from the Alexandria database", "space_group": "P6/mmm", "cell": {"a": 5.068, "c": 3.864}, "sites": [["Sc", "1a", 0, 0, 0], ["Fe", "3g", 0.5, 0, 0.5], ["Ge", "2c", "1/3", "2/3", 0]]}}, "notes_on_the_results": {"notes": ["Another structure of this formula, one from Alexandria in space group P6_3/mmc, lies 37 meV per atom below the crystal. That structure has a formation energy of −0.306 eV per atom and 14.8 Å³ per atom, and is listed with 12 atoms in its primitive cell. On its own mesh of k-points, that structure's gap is zero in r²SCAN.", "It has no gap, as the valence and conduction bands overlap, by at least 0.30 eV."]}, "run_times": {"relaxation_and_ground_state": ["The learned potential PET-OMat, first guess at the structure, which DFT may not use (6 atoms): 8 s on 4 vCPUs (AMD EPYC).", "r²SCAN single point, 2 runs (6 atoms, spin-polarised): 8 s (150 k-points) and 11 s (640 k-points, light settings) on 4 vCPUs (AMD EPYC).", "r²SCAN relaxation, 5 runs (spin-polarised): from 15 s (6 atoms, 640 k-points, 6 steps) to 52 s (12 atoms, 210 k-points, 8 steps) on 16 vCPUs (Intel Xeon), summing to 2.4 min.", "r²SCAN single point, 6 runs: from 5 s (6 atoms, 640 k-points, spin-polarised, light settings) to 34 s (6 atoms, 1,300 k-points, spin-polarised) on 4 vCPUs, summing to 1.8 min.", "r²SCAN single point, 6 runs (12 atoms, spin-polarised): from 9 s to 24 s (both of those: 320 k-points, light settings) on 16 vCPUs, summing to 1.7 min.", "r²SCAN single point with band energies, 4 runs (12 atoms, 700 k-points, spin-polarised): from 23 s (bands at 48 k-points) to 54 s (bands at 328 k-points) on 16 vCPUs (Intel Xeon), summing to 2.2 min.", "Together these used 1.8 vCPU-hours."]}}